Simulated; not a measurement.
{"formula": "Pt5SnP", "space_group": "P4/mmm", "property": "surface energy and work function", "of": {"face": "(1 0 0)", "terminations": ["Pt3P, with Pt2Sn at 1.98 Å beneath it as cut", "Pt2Sn, with Pt3P at 1.98 Å beneath it as cut"]}, "method": {"name": "r²SCAN on a slab", "program": "dft", "known_error": "In our r²SCAN tests, work functions were 0.2 eV too low on average and up to 0.7 (37 faces of 16 crystals), and five elements' mean surface energies within 21% of measurement; compounds' are untested."}, "notes": ["The surface stress is rough: in our test on one face of a metal, it went from 0.8 to 1.9 N/m with the mesh and the thickness.", "The cut breaks 21.3 Pt–Pt (2.80 to 2.91 Å), 14.2 Pt–Sn (2.80 to 2.91 Å) and 7.1 Pt–P (2.44 Å) bonds per nm², for the two new faces together.", "The slab's two sides differ, so its energy and stress are their means, and any pair of numbers is in the order of the terminations.", "The slab is bare and stoichiometric. A learned potential (PET-OMat) chose its cut and starting positions, from which r²SCAN relaxed it, with its middle held. A reconstruction may have been missed, and no other thickness was tried.", "The values leave out spin–orbit coupling."], "structure": {"cell": {"a": 3.956, "c": 7.11}, "sites": [["Pt", "1a", 0, 0, 0], ["Pt", "4i", 0, 0.5, 0.2997], ["Sn", "1c", 0.5, 0.5, 0], ["P", "1b", 0, 0, 0.5]], "relaxed_in": "r²SCAN", "starting_structure": "a calculated one from the Materials Project", "slab": {"atoms": 28, "thickness_A": 15.8, "surface_cell": {"a": 3.96, "b": 7.11, "gamma": 90.0}}}, "values": {"mean_surface_energy_J_per_m2": 1.38, "work_function_eV": [5.29, 4.49], "mean_tensile_surface_stress_averaged_over_directions_N_per_m": 2.8, "outer_atoms_move_out_from_slab_middle_A": [{"Pt": -0.07, "P": -0.02}, {"Pt": -0.12, "Sn": 0.42}]}, "ground_state": {"method": "r²SCAN", "program": "dft", "energy_above_hull_meV_per_atom": 19, "magnetic_order": "none"}, "notes_on_the_results": {"notes": ["Another cut of this face gives 1.38 J/m²."]}, "run_times": {"this_property": ["The learned potential PET-OMat, first guess at the structure, which DFT may not use (7 atoms): 10 s on 4 vCPUs (AMD EPYC).", "The learned potential PET-OMat, screening and relaxations of candidate slabs, 3 runs (at most 112 atoms): from 40 s (1 face) to 3.6 min (13 faces) on 16 vCPUs, summing to 5.1 min.", "r²SCAN relaxation in a fixed cell, 5 runs (cell with vacuum): from 30 s (28 atoms, 49 k-points, 5 steps) to 3.6 min (56 atoms, 30 k-points, 7 steps) on 16 vCPUs (AMD EPYC), summing to 9.0 min.", "r²SCAN single point, 8 runs: from 17 s (14 atoms, 10×10×10 k-mesh) to 2.8 min (56 atoms, 56 k-points, cell with vacuum) on 16 vCPUs (AMD EPYC), summing to 7.9 min.", "r²SCAN single point, 2 runs (7 atoms): 36 s (1,904 k-points) and 42 s (1,862 k-points) on 4 vCPUs (AMD EPYC).", "Together these used 6.0 vCPU-hours.", "These runs were for 5 cuts of its faces together."]}}